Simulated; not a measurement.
{"formula": "TlAl(SO4)2", "space_group": "P-3m1", "property": "elastic stiffness", "method": {"name": "r²SCAN, from the stresses under small strains with the atoms relaxed, at 0 K", "program": "dft", "known_error": "In our tests of r²SCAN on semiconductors and insulators without moments, the bulk modulus was typically 6% from the measured one (167 crystals), and the shear modulus 4%, mostly too high (57)."}, "notes": ["The values leave out spin–orbit coupling.", "The remaining notes are on the crystal's structure and ground state.", "The gap in r²SCAN is typically 20 to 30% too narrow, by our tests.", "With spin–orbit coupling a gap in r²SCAN is usually too narrow, so it needn't be nearer the real one than the gap without."], "caution": "Some of these results are doubtful; see the notes after them.", "structure": {"cell": {"a": 4.992, "c": 8.017}, "sites": [["Tl", "1a", 0, 0, 0], ["Al", "1b", 0, 0, 0.5], ["S", "2d", "1/3", "2/3", 0.2977], ["O", "2d", "1/3", "2/3", 0.1168], ["O", "6i", 0.1727, 0.8273, 0.3596]], "relaxed_in": "r²SCAN", "starting_structure": "a calculated one from the Materials Cloud three-dimensional crystals database, as copied in the data set Massive Atomic Diversity"}, "values": {"bulk_modulus_GPa": null, "shear_modulus_GPa": null, "young_modulus_GPa": null, "poisson_ratio": null, "elastically_stable": null, "elastic_constants_GPa": null, "density_g_per_cm3": 4.06}, "ground_state": {"method": "r²SCAN", "program": "dft", "energy_above_hull_meV_per_atom": 36, "magnetic_order": "none"}, "notes_on_the_results": {"notes": ["A strain of about 1% moves atoms by up to 0.56 Å, and that cell ends about 14 meV per atom below the relaxed crystal. So the crystal is unstable, or only a small barrier keeps it from a lower structure, and there are no reliable elastic constants. Atoms of the site O2, counting that element's sites in the structure's order, move furthest, one of them roughly along [01−1], under the strain ε₃ = −1%, ε₄ = −0.7%, ε₅ = +1.3% (x along a and y in the plane of a and b).", "A linear fit to the stresses all the same gives, in GPa, C₁₁ = 177, C₁₂ = 61.2, C₁₃ = −19.2, C₃₃ = 35.9, C₄₄ = −20.2, C₁₄ = −25.5 (atoms relaxed under strains of about 1%, x along a and y in the plane of a and b). By those the crystal would be mechanically unstable. These numbers may be far off, and don't count as results.", "That fit includes the lower structure's stress, so its numbers aren't this crystal's.", "The remaining notes are on the crystal's structure and ground state.", "The crystal lies 36 meV per atom above another structure of this formula, one built by analogy with a form of RbAlS₂O₈, in space group P-3."]}, "run_times": {"this_property": ["r²SCAN relaxation in a fixed cell for the elastic constants, 4 runs (12 atoms, 144 k-points): from 12 s (5 steps) to 19 s (11 steps) on 16 vCPUs (AMD EPYC), summing to 62 s."]}}